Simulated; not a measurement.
{"formula": "YFe6Ge6", "space_group": "Cmcm", "property": "magnetic ground state among collinear orders", "method": {"name": "r²SCAN", "program": "dft", "known_error": "On metals of V to Ni other than oxides and halides in our tests, it told rightly whether a magnet has a net moment or is an antiferromagnet in 82 of 96, made strong magnets' net moments 14% too large on average, and gave moments to 13 of 22 that have no magnetic order. Its competing phases and elements may have used one too. Put on one zero, their energies agreed within 0.13 meV per atom in nine of ten, but about one magnetic run in fifty ended in another state."}, "notes": ["The moments are spins alone, and a site's is that within a sphere whose radius is about 0.4 of its atom's shortest bond.", "A label such as Fe1 counts that element's sites, in the structure's order.", "r²SCAN puts the magnetic metals Cr, Fe and Co too low in energy beside many of their compounds, so one that has been made can seem unstable, most of all where that element is among its competing phases.", "r²SCAN can give a metal moments that are too large, or that the real one lacks, and can choose the wrong order."], "caution": "Some of these results are doubtful; see the notes after them.", "structure": {"cell": {"a": 8.175, "b": 17.699, "c": 5.128}, "sites": [["Y", "4c", 0, 0.1274, 0.25], ["Fe", "8d", 0.25, 0.25, 0], ["Fe", "8e", 0.2499, 0, 0], ["Fe", "8g", 0.2496, 0.3751, 0.25], ["Ge", "4c", 0, 0.2955, 0.25], ["Ge", "4c", 0, 0.46, 0.25], ["Ge", "4c", 0, 0.7895, 0.25], ["Ge", "4c", 0, 0.9579, 0.25], ["Ge", "8g", 0.1535, 0.6247, 0.25]], "relaxed_in": "r²SCAN", "starting_structure": "a calculated one from the Materials Project"}, "values": {"magnetic_order": "antiferromagnetic", "kind_of_order_is_decided_in_this_method": true, "net_moment_μB_per_formula_unit": 0.0, "site_moments_μB": {"Fe1": [2.55, -2.55], "Fe2": [2.55, -2.55], "Fe3": [2.55, -2.55], "Ge5": [0.03, -0.03]}, "list_of_orders": [{"order": "the ground state's order (spins opposed in none of the Fe2–Fe3 pairs at 2.55 Å, none of the Fe1–Fe3 pairs at 2.56 Å and all of the Fe2–Fe2 pairs at 4.11 Å)", "energy_meV_per_magnetic_atom": -10.9}, {"order": "parallel spins", "energy_meV_per_magnetic_atom": 0}, {"order": "spins opposed in none of the Fe2–Fe3 pairs at 2.55 Å, 1/4 of the Fe1–Fe3 pairs at 2.56 Å and half of the Fe2–Fe2 pairs at 4.11 Å", "energy_meV_per_magnetic_atom": 32}, {"order": "spins opposed in all of the Fe2–Fe3 pairs at 2.55 Å, none of the Fe1–Fe3 pairs at 2.56 Å and all of the Fe2–Fe2 pairs at 4.11 Å", "energy_meV_per_magnetic_atom": 90}]}, "ground_state": {"method": "r²SCAN", "program": "dft", "energy_above_hull_meV_per_atom": 2}, "notes_on_the_results": {"notes": ["By their coarse meshes of k-points, the list's energies can be several meV off.", "Spins are parallel out to 2.56 Å, and opposed in all of the Fe1–Fe1 pairs at 4.09 Å and in all of the Fe2–Fe2 pairs at 4.09 Å. The spins form alternating (100) layers, 4.1 Å apart.", "This is the lowest state found from 74 collinear starts. The list's distances and energies, per Fe, are from rougher runs with fewer k-points, on the structure relaxed from parallel spins. With the two compared states relaxed and with the full k-points, this state lies 12.6 meV per Fe below parallel spins. The list leaves out further states, from +40 up."]}}